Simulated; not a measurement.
{"formula": "CuAlS2", "space_group": "I-42d", "property": "the elastic constants, and the bulk, shear and Young's moduli", "method": {"name": "small strains, starting from the crystal as relaxed in vdW-DF-cx", "program": "VASP 6.6.1", "run_in": "vdW-DF-cx", "as_run": ["VASP strained the relaxed crystal, in vdW-DF-cx."], "in_general": "The cell is strained slightly along each independent direction, its atoms are relaxed, and the elastic constants are read from the stresses, in the ground state's own method and magnetic order. The moduli are Hill's means for a dense polycrystal at 0 K. They say how a perfect crystal gives at first, and nothing of when it yields or breaks. Our DFT code, VASP or ABINIT gives the forces and stresses, and our own scripts fit the constants to them. Outside our DFT code they also relax the atoms, and they correct VASP's stress for its cutoff."}, "notes": ["VASP strained the relaxed crystal, in vdW-DF-cx."], "structure": {"cell": {"a": 5.283, "c": 10.483}, "sites": [["Cu", "4a", 0, 0, 0], ["Al", "4b", 0, 0, 0.5], ["S", "8d", 0.2539, 0.25, 0.125]], "relaxed_in": "vdW-DF-cx", "starting_structure": "a measured one from the Crystallography Open Database"}, "values": {"bulk_modulus_in_GPa": 88, "shear_modulus_in_GPa": 34, "Young's_modulus_in_GPa": 91}, "notes_on_the_results": {"notes": ["Elastic constants in GPa (atoms relaxed under strains of about 1%, x along a and y in the plane of a and b): C₁₁ = 115, C₁₂ = 71.7, C₁₃ = 74.8, C₃₃ = 119, C₄₄ = 47.6, C₆₆ = 47.0.", "A polycrystal, by Hill's mean: bulk modulus 87.9 GPa, shear modulus 34.3 GPa, Young's modulus 91.1 GPa, Poisson's ratio 0.33."]}, "run_times": {"this_calculation": ["The learned potential PET-OMat, finite-difference Hessian to precondition DFT's relaxation, 4 runs (8 atoms): 9 to 10 s each on 4 vCPUs (AMD EPYC), summing to 38 s.", "VASP, vdW-DF-cx relaxation in a fixed cell for the elastic constants, 4 runs (8 atoms, 147 k-points, 3 steps): 83 s to 2.7 min each on 16 vCPUs, summing to 7.7 min.", "Together these used 2.1 vCPU-hours."]}}